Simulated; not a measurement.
{"formula": "V6RhCu", "space_group": "Pm-3", "property": "orbital make-up of the electronic states", "method": {"name": "r²SCAN, with Löwdin's projections of the states", "program": "our DFT code", "known_error": "In our tests on 61 crystals, our DFT code and VASP agreed within 0.05 eV on a centre and 1 point on a share nine times in ten, but another choice of orbitals often changes a share by 10 to 60% of itself, and typically moves a centre by 0.1 eV, or by 0.3 for an early metal's d and 0.7 for a metal's p."}, "notes": ["Our DFT code projects the states on free atoms' orbitals, made orthogonal by Löwdin's method, and our own script averages over energy, so counts and shares are approximate.", "A shell's centre is the mean energy of the middle 80% of its filled states, over all its element's atoms, and its marks are the means around their 10% and 90% points. Its count includes its share of the bonds, so a formally empty shell has one too.", "Energies are from the Fermi level, and states are counted down to −12 eV, or −17 for V 3d. A shell may have gaps between its marks, so its centre is a mean and needn't be a level. Weight in a distant band can pull a mark far out, and the centre too.", "Densities of states are of both spins, and are converged to about 5%, except beside narrow peaks and in dips. Those at the Fermi level are averaged over about 0.1 eV, so beside a steep edge they take in its tail.", "The rest of the states lies in shells that aren't named, such as most elements' outer s, or in no orbital, as between the atoms. Most metals' empty p shells aren't projected on, so their neighbours' counts and shares take in part of that weight."], "values": {"filled_shells": {"V 3d": {"electrons_per_atom": 4.0, "centre_eV": -1.76, "lower_mark_eV": -4.2, "upper_mark_eV": -0.4}, "Rh 4d": {"electrons_per_atom": 8.2, "centre_eV": -3.87, "lower_mark_eV": -4.7, "upper_mark_eV": -1.9}, "Cu 3d": {"electrons_per_atom": 9.6, "centre_eV": -3.82, "lower_mark_eV": -4.4, "upper_mark_eV": -2.5}}, "states_at_the_fermi_level_per_eV_per_atom": 0.87, "mean_states_per_eV_per_atom_in_ranges_from_the_fermi_level": {"−1.5 to 0 eV": 1.16, "−0.3 to 0 eV": 0.72, "0 to 0.3 eV": 1.18, "0 to 1.5 eV": 1.04}, "shares_at_the_fermi_level_percent": {"V 3d": 85, "Cu 3d": 4, "Rh 4d": 3, "the rest": 8}, "states_at_the_fermi_level_per_eV_per_atom_of_its_element": {"V 3d": 0.98, "Rh 4d": 0.19, "Cu 3d": 0.27}}, "structure": {"cell": {"a": 4.712}, "sites": [["V", "6f", 0.2506, 0, 0.5], ["Rh", "1a", 0, 0, 0], ["Cu", "1b", 0.5, 0.5, 0.5]], "relaxed_in": "r²SCAN", "starting_structure": "a calculated one, made by putting other elements into a structure from the Materials Project or the Crystallography Open Database and relaxing it with the learned potential PET-OMat"}, "ground_state": {"method": "r²SCAN", "program": "our DFT code", "energy_above_hull_meV_per_atom": 34, "magnetic_order": "none"}, "notes_on_the_results": {"notes": ["Within 1.5 eV of the Fermi level the density of states, per eV and atom and averaged over about 0.1 eV, is highest (2.06) at the lower end of that range. Within 1.5 eV of the Fermi level it is lowest (0.60) at +1.15 eV."]}, "run_times": {"this_property": ["Our DFT code, r²SCAN single point with density of states (8 atoms, 8×8×8 k-mesh, 14×14×14 k-mesh for the density of states): 32 s on 4 vCPUs (AMD EPYC)."]}}